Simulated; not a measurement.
{"formula": "CaPdTeO6", "space_group": "P-31c", "property": "electric field gradients and quadrupole couplings", "method": {"name": "r²SCAN", "program": "dft", "known_error": "In our tests on 74 crystals, 83 quadrupole couplings of various elements lay typically 10% from the measured ones, and within 25% four times in five, though small ones can be far off."}, "notes": ["The gradients are for atoms at rest. Vzz is the tensor's principal value of largest size. A coupling is the size of eQVzz/h, for the isotope's tabulated quadrupole moment Q (Stone, IAEA, INDC(NDS)-0833, 2021).", "Spin–orbit coupling is left out, which can move the gradients at and beside Te. In our tests it moved some heavy elements' by next to nothing, and Bi's in Bi₂Se₃ by over half.", "The remaining notes are on the crystal's structure and ground state.", "In our tests on compounds of Rh, Ir, Pd, Pt or Au with oxygen or a halogen, the gap in r²SCAN was typically 30 to 50% narrower than HSE06's, which may itself be too wide."], "structure": {"cell": {"a": 5.162, "c": 10.092}, "sites": [["Ca", "2b", 0, 0, 0], ["Pd", "2c", "1/3", "2/3", 0.25], ["Te", "2d", "2/3", "1/3", 0.25], ["O", "12i", 0.0092, 0.3695, 0.6432]], "relaxed_in": "r²SCAN", "starting_structure": "a calculated one from the Alexandria database"}, "values": {"sites": {"Ca": {"Vzz_1e21_V_per_m2": -1.73, "asymmetry": 0.0, "isotope": "43Ca", "quadrupole_coupling_size_MHz": 1.7, "highest_NQR_line_MHz": 0.365}, "Pd": {"Vzz_1e21_V_per_m2": null}, "Te": {"Vzz_1e21_V_per_m2": 5.64, "asymmetry": 0.0}, "O": {"Vzz_1e21_V_per_m2": -13.2, "asymmetry": 0.58, "Vzz_axis": "at 87° to its shortest bond (to Te)", "isotope": "17O", "quadrupole_coupling_size_MHz": 8.14, "highest_NQR_line_MHz": 2.31}}}, "ground_state": {"method": "r²SCAN", "program": "dft", "energy_above_hull_meV_per_atom": 0, "magnetic_order": "none"}, "notes_on_the_results": {"notes": ["In 10²¹ V/m², Vzz comes out as −0.46 (asymmetry 0.00) at Pd. That isn't given as a value, since it's what is left of large parts that cancel, on which our codes have disagreed.", "By Löwdin's projections, O's p orbital along the axis of Vzz holds 1.88 electrons, and the two across it 1.55 each on average. These counts move charge from anions to cations, so they compare only between sites with like neighbours, and to about 0.03 electron. In our tests such counts followed large changes of a gradient, but not always those of about 10%."]}, "run_times": {"this_property": ["r²SCAN single point with electric field gradients (18 atoms, 196 k-points): 12 s on 4 vCPUs (AMD EPYC).", "r²SCAN single point (18 atoms, 196 k-points): 20 s on 4 vCPUs (AMD EPYC).", "Together these used 2.1 vCPU-minutes."]}}